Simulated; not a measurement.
{"formula": "ZnCrSF5", "space_group": "P1", "property": "piezoelectric response", "method": {"name": "r²SCAN+U (U = 1 eV on Cr), from the Berry phases and stresses of strained cells, the Born charges and the vibrations at Γ, at 0 K, with those charges from Berry phases, and with the electronic permittivity in HSE06, in its magnetic order", "program": "dft", "known_error": "In our tests of r²SCAN on three crystals like wurtzite, d₃₃ was 2 to 20% from the measured one, and a soft crystal's coefficients, or those whose electrons' and atoms' parts largely cancel, can be much further off; none of those tests was on a magnet."}, "notes": ["Perturbation theory here doesn't take r²SCAN with spin, so the electronic permittivity, on which k² and g rest in part, is HSE06's. In our tests HSE06's electronic permittivity was 5% below the measured one in MnO, and 7 to 25% below PBEsol+U's in four oxides.", "The coefficients are the independent ones of one domain, in Voigt's notation, with x along a and y in the plane of a and b. e is for a held strain, and d for a free crystal. Both change sign in the inverted crystal.", "The remaining notes are on the crystal's structure and ground state.", "In our tests on five chlorides and bromides, the gap in r²SCAN with a U was up to 1.5 eV too narrow. We have tested no fluoride, whose gap may be several eV too narrow.", "r²SCAN+U can choose the wrong magnetic order, or give one to a crystal that really has none."], "caution": "The crystal's structure or ground state is in some doubt; see the notes after the results.", "structure": {"cell": {"a": 6.148, "b": 6.894, "c": 7.156, "alpha": 62.41, "beta": 79.26, "gamma": 95.75}, "sites": [["Zn", "1a", 0, 0, 0], ["Zn", "1a", 0.4246, 0.3697, 0.3742], ["Cr", "1a", 0.9195, 0.4895, -0.0137], ["Cr", "1a", 0.9191, 0.4747, 0.4943], ["S", "1a", 0.2342, 0.0715, 0.3584], ["S", "1a", 0.3343, 0.177, 0.0483], ["F", "1a", 0.2426, 0.5816, 0.3863], ["F", "1a", 0.2197, 0.4447, 0.8927], ["F", "1a", 0.6333, 0.5423, 0.0818], ["F", "1a", 0.5989, 0.3447, 0.5787], ["F", "1a", 0.8579, 0.7472, 0.2931], ["F", "1a", 0.8826, 0.5793, 0.7012], ["F", "1a", 0.8085, 0.1845, 0.0739], ["F", "1a", 1.063, 0.7872, -0.1019], ["F", "1a", 0.9484, 0.3821, 0.2781], ["F", "1a", 0.9916, 0.2019, 0.692]], "relaxed_in": "r²SCAN+U (U = 1 eV on Cr)", "starting_structure": "a calculated one from the Alexandria database"}, "values": {"largest_longitudinal_e_C_per_m2": 0.3, "largest_longitudinal_d_pC_per_N": 8.2, "largest_shear_d_pC_per_N": 12.3, "size_of_hydrostatic_d_pC_per_N": 10.4, "largest_longitudinal_g_mV_m_per_N": 192, "largest_thickness_coupling_k2_percent": 2.7, "largest_shear_thickness_coupling_k2_percent": 3.1, "largest_clamped_film_e31f_C_per_m2": 0.3, "largest_harvesting_figure_GPa": 1.7, "e_C_per_m2": {"e11": -0.07, "e12": -0.18, "e13": -0.11, "e14": 0.1, "e15": -0.02, "e16": 0.09, "e21": 0.03, "e22": -0.01, "e23": -0.12, "e24": 0.03, "e25": -0.07, "e26": -0.06, "e31": -0.1, "e32": -0.1, "e33": -0.27, "e34": -0.06, "e35": 0.06, "e36": 0.02}, "d_pC_per_N": {"d11": -2.0, "d12": -1.3, "d13": -1.7, "d14": 3.0, "d15": -1.4, "d16": 7.2, "d21": 1.4, "d22": -0.1, "d23": -1.2, "d24": 2.9, "d25": -2.7, "d26": -5.9, "d31": -3.4, "d32": -0.5, "d33": -5.2, "d34": 0.8, "d35": 12.2, "d36": -0.7}}, "ground_state": {"method": "r²SCAN+U", "program": "dft", "energy_above_hull_meV_per_atom": 175, "magnetic_order": "ferrimagnetic"}, "notes_on_the_results": {"notes": ["Elastic constants, with the atoms free and no field: C₁₁ = 38.1, C₁₂ = 16.8, C₁₃ = 3.7, C₂₂ = 70.3, C₂₃ = 20.9, C₃₃ = 78.9, C₄₄ = 30.5, C₅₅ = 12.3 and C₆₆ = 12.0 GPa, among others.", "The longitudinal e is largest in size along (x, y, z) = (0.00, 0.27, 0.96), at −0.30 C/m². Of that, 0.00 comes from the electrons with the atoms held, and −0.30 from the atoms' shifts, to which the vibration at 77 cm⁻¹ (58% F and 34% Zn, by kinetic energy) gives −0.18.", "A plate's most nearly longitudinal thickness vibration has a coupling k² of up to 2.7%, with the plate's normal along (x, y, z) = (0.85, −0.50, 0.15). Along it, the static permittivity with the cell held is 5.0, and the stiffness against stretching is 38 GPa. A shear thickness vibration's k² is up to 3.1%, with the normal along (x, y, z) = (−0.15, −0.26, 0.95). Its motion is along (x, y, z) = (0.98, 0.16, −0.15), with an e of 0.10 C/m² in size and a stiffness at zero field of 7.5 GPa. The static permittivity along that normal is 4.8.", "In a film that its substrate holds in the plane, the transverse coefficient e₃₁,f, which is the charge on its faces for a stretch in the plane, is up to 0.30 C/m² in size, with the film's normal along (x, y, z) = (0.92, 0.37, 0.12). With that normal, e₃₁,f is −0.30 C/m² for a stretch along (x, y, z) = (−0.22, 0.75, −0.62), against −0.08 for one across that. Of the −0.30, +0.13 comes from the electrons with the atoms held, and −0.43 from the atoms' shifts. The harvesting figure e₃₁,f²/ε is up to 1.7 GPa, with the normal along (x, y, z) = (0.96, 0.30, 0.00), where e₃₁,f is 0.29 C/m² in size and the film's relative permittivity is 5.6.", "In size, the largest longitudinal d is 8.2 pC/N, along (x, y, z) = (−0.46, −0.05, 0.89). The largest voltage coefficient g of a plate with electrodes on its faces, which is d over the free crystal's permittivity, both along its normal, is 192 mV m/N, along (x, y, z) = (−0.51, −0.09, 0.86). The largest shear coefficient of any cut is 12.3 pC/N in size, with the field along (x, y, z) = (0.00, −0.10, 0.99), and the shear in a plane that contains the field. The hydrostatic coefficient, which is the polarisation that an equal pressure on all sides gives, is 10.4 pC/N in size.", "For comparison, the crystal was relaxed again and calculated wholly in PBEsol, with a U of 2.8 eV on Cr. Its volume there is 0.2% smaller. Its gap on the k-mesh is then 1.48 eV. That gives a largest longitudinal e of 0.27 C/m² and d of 7.1 pC/N. That relaxation, and any run in PBEsol with phonons or Berry phases, count in this record's times, but not in its values.", "The remaining notes are on the crystal's structure and ground state.", "The crystal's relaxation moved far from the starting structure.", "Its opposed Cr moments are equal, as in an antiferromagnet, and it counts as ferrimagnetic only because no symmetry relates their sites."]}, "run_times": {"this_property": ["r²SCAN+U finite-difference Γ-point phonons with their ground state (16 atoms, 64 k-points, spin-polarised): 12 min on 16 vCPUs (AMD EPYC).", "r²SCAN+U single point with Berry-phase polarisation, 110 runs (16 atoms, spin-polarised): from 19 s (100 k-points) to 1.7 min (150 k-points) on 16 vCPUs, summing to 54 min.", "HSE06 single point (16 atoms, 3×3×3 k-mesh, spin-polarised): 48 s on 16 vCPUs (AMD EPYC).", "HSE06 DFPT permittivity and Born charges with their ground state (16 atoms, 3×3×3 k-mesh, further k-points of its own for the field's response, spin-polarised): 4.3 min on 32 vCPUs (AMD EPYC).", "PBEsol+U single point (16 atoms, 48 k-points, spin-polarised): 28 s on 4 vCPUs (AMD EPYC).", "PBEsol+U single point (16 atoms, 150 k-points, spin-polarised): 27 s on 16 vCPUs (AMD EPYC).", "PBEsol+U relaxation (16 atoms, 48 k-points, spin-polarised, 7 steps): 20 s on 16 vCPUs (AMD EPYC).", "PBEsol+U single point with band energies, 2 runs (16 atoms, 150 k-points, spin-polarised): 36 s (bands at 51 k-points) and 42 s (bands at 155 k-points) on 16 vCPUs (AMD EPYC).", "PBEsol+U DFPT Γ-point phonons, permittivity and Born charges with their ground state (16 atoms, 64 k-points, further k-points of its own for the field's response, spin-polarised): 2.5 min on 16 vCPUs (AMD EPYC).", "PBEsol+U single point with Berry-phase polarisation, 13 runs (16 atoms, 150 k-points, spin-polarised): 19 to 28 s each on 16 vCPUs (AMD EPYC), summing to 4.9 min.", "Together these used 23 vCPU-hours."]}}